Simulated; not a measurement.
{"formula": "Ta8Ni", "space_group": "I4/mmm", "property": "relaxed structure and formation energy", "method": {"name": "r²SCAN", "program": "dft", "known_error": "On alloys and other crystals with few anions or none in our tests, it missed measured formation enthalpies by 0.05 eV per atom and volumes by 1.5% on average. Its competing phases and elements may have used any of our builds. Put on one zero, their energies agreed within 0.13 meV per atom in nine of ten, but about one magnetic run in fifty ended in another state."}, "notes": ["A learned potential took the relaxation's first steps, and DFT finished it. No distortion of lower symmetry was looked for, except any that an order of spins or orbitals brings, so the crystal may be unstable against one.", "The values with spin–orbit coupling rest on a further run, with no atom moved. All the others leave it out.", "The hull is built from a list of measured and predicted phases of these elements, in the same method. Most of those were relaxed by a learned potential and then loosely by DFT, which in a few left the potential's cell as it was.", "In our tests the cohesive energies of 22 transition metals missed by 0.4 eV per atom on average, and a compound carries its elements' errors in proportion.", "The states at the Fermi level are averaged over about 0.1 eV.", "A label such as Ta1 counts that element's sites, in the structure's order.", "The formation energy is relative to bcc Ta and ferromagnetic fcc Ni.", "Our list of phases has no other structure of this formula, so none was compared."], "values": {"formation_energy_eV_per_atom": -0.022, "energy_above_hull_meV_per_atom": 69, "cohesive_energy_eV_per_atom": 7.61, "band_gap_eV": 0.0, "states_at_fermi_level_per_eV_per_atom": 0.79, "unenhanced_sommerfeld_coefficient_mJ_per_K2_per_mol_of_atoms": 1.86, "density_g_per_cm3": 16.14, "volume_Å3_per_atom": 17.22, "magnetic_order": "none", "formation_energy_with_spin_orbit_eV_per_atom": -0.023, "band_gap_with_spin_orbit_eV": 0.0, "states_at_fermi_level_with_spin_orbit_per_eV_per_atom": 0.81, "dimensions_of_bonding": 3, "is_polar": false, "nearest_neighbours_Å": {"Ta–Ni": 2.78, "Ta–Ta": 2.8}, "neighbours": {"Ta1": "2 Ni at 2.78 Å and 12 Ta at 2.80 to 3.37 Å", "Ta2": "13 Ta (8 at 2.80 to 2.85 and 5 at 3.23 to 3.37 Å) and 1 Ni at 3.17 Å", "Ni": "12 Ta (8 at 2.78 and 4 at 3.17 Å)"}, "shortest_distances_of_other_pairs_Å": {"Ni–Ni": 3.37}, "lowest_mixture_of_other_formulas": [{"formula": "Ta", "space_group": "P-42_1m", "share_of_atoms": 0.667, "formation_energy_eV_per_atom": -0.01, "lies_below_the_elements_reference": true, "structure_is_from": "the Materials Project"}, {"formula": "Ta2Ni", "space_group": "I4/mcm", "share_of_atoms": 0.333, "formation_energy_eV_per_atom": -0.253, "structure_is_from": "the Materials Project"}], "energy_above_that_mixture_meV_per_atom": 69}, "structure": {"cell": {"a": 9.587, "c": 3.373}, "sites": [["Ta", "8h", 0.3368, 0.3368, 0], ["Ta", "8i", 0.3302, 0, 0], ["Ni", "2a", 0, 0, 0]], "relaxed_in": "r²SCAN", "before_relaxation": {"source": "a calculated one from the Alexandria database", "space_group": "I4/mmm", "cell": {"a": 9.647, "c": 3.389}, "sites": [["Ta", "8h", 0.3364, 0.3364, 0], ["Ta", "8i", 0.3302, 0, 0], ["Ni", "2a", 0, 0, 0]]}}, "notes_on_the_results": {"notes": ["The relaxed crystal is itself among the listed phases, one from Alexandria.", "No lower state came from starting with parallel spins."]}, "run_times": {"relaxation_and_ground_state": ["The learned potential PET-OMat, first guess at the structure, which DFT may not use (9 atoms): 9 s on 4 vCPUs (AMD EPYC).", "r²SCAN single point, 5 runs (9 atoms): from 5 s (375 k-points, light settings) to 19 s (375 k-points, spin-polarised, light settings) on 4 vCPUs, summing to 73 s.", "r²SCAN relaxation, 2 runs (9 atoms): 14 s (375 k-points, 6 steps) and 32 s (648 k-points, 4 steps) on 4 vCPUs (Intel Xeon).", "r²SCAN single point with band energies (9 atoms, 375 k-points, bands at 150 k-points): 30 s on 4 vCPUs (Intel Xeon 6975P-C).", "r²SCAN single point with density of states (9 atoms, 135 k-points, 1,080-point k-mesh for the density of states): 27 s on 4 vCPUs (Intel Xeon Platinum 8488C).", "r²SCAN+SOC single point with density of states (9 atoms, 135 k-points, 1,080-point k-mesh for the density of states): 37 s on 4 vCPUs (AMD EPYC 9R45).", "Together these used 15 vCPU-minutes."]}}